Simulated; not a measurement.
{"property": "adsorption energy", "adsorbate": "HNEt2", "adsorbate_name": "diethylamine", "adsorbate_formula": "C4H11N", "surface": "bare NiSi(010), in the setting Pnma, whose b is the shortest axis", "series": ["Adsorption of the secondary amines on bare NiSi(010), in the setting Pnma, whose b is the shortest axis, changing the alkyl groups", "Adsorption of HNEt2 on bare silicides and aluminides, changing the compound"], "definition": "The energy of the slab with one adsorbate, less those of the relaxed clean slab and the free adsorbate, so that a negative one means binding. It has no zero-point, thermal or spin–orbit term.", "method": "Plane-wave PAW DFT, with a dipole correction and Gaussian smearing of 0.2 eV, extrapolated to none. r²SCAN+rVV10 relaxed the slabs at a cutoff of 570 eV with a shifted 2×2 mesh, and their energies are single points with a shifted 3×3 mesh. rev-vdW-DF2 and vdW-DF2 each relaxed the lowest structure and its references again, with no search of its own (so a looser form may be lower in it) and with the slab scaled to its own lattice, at 510 eV (570 for vdW-DF2). The free adsorbate is in a box, at Γ with 0.01 eV of smearing, relaxed from a conformer that the learned potential OrbMol chose. The DFT code's cutoffs are the middle of a smooth edge, and its single points have its search for lower electronic states. The slab's runs have no spin.", "slab": "The slab was cut from the bulk crystal, with 5 atomic layers. The lowest 2 are held at the bulk's places. Its cell has 40 Ni and 40 Si, and one adsorbate on one side, which is 0.89 per nm².", "search": "The learned potential PET-MAD with D3 and another learned potential proposed poses from 240 starts and 48 further moves. DFT took a few steps in 10 trials, and went on to relax 5. The search was for the whole molecule, and didn't look for its reactions, whose products may lie much lower. Starts were put in contact, so a barrier may lie between the gas and a structure here.", "known_errors": "This sort of face wasn't checked against measurements. On others r²SCAN+rVV10 mostly bound small adsorbates too strongly, with mean errors of 23% for atoms, radicals and CO on bare metals, 31% for other molecules there and 41% on bare conducting compounds. Against the RPA on its own structures, on Cu, Ru, Mo and TiN, r²SCAN+rVV10 bound molecules more strongly by 0.42 eV on average (44%, in 38 cases), and atoms and radicals by 0.45 eV (12%, in 17). rev-vdW-DF2 did so by 21% and 13%. In 70 random cases, two searches that were at least as thorough as this one differed by over 0.05 eV in five (by up to 1.2 eV, or about 50%), and in a sixth only one of them found a minimum with the molecule whole. So a lower structure is missed in a few per cent or more. In 25 cases, 1.3 to 2 times the area moved the energy by 0.02 eV on average (1%), and 0.19 at most. On ten metallic faces two more held layers moved CO's and O's energies by 0.06 eV on average (2%), and by 0.13 at most.", "notes": ["This five-layer slab takes a (1×2) distortion of up to 0.5 Å, which is calculated and not a measured one, and an adsorbate can change it.", "The energies here count from a higher, metastable form."], "doubts": ["Some of these results are doubtful; see the notes after them."], "adsorption_energy_eV": {"r²SCAN+rVV10": -1.84, "rev-vdW-DF2": -1.62, "vdW-DF2": -1.02}, "agreement": "The 3 functionals agree on the sign. They span 0.82 eV, or 45% of r²SCAN+rVV10's value.", "log10_of_the_desorption_rate_per_s": {"about": "Only an estimate, which takes the binding energy for the barrier. Its prefactor of 1e16 per second is assumed, and could be off by two or three powers of ten. Each 0.1 eV of error in the energy is about another, and r²SCAN+rVV10 mostly binds too strongly, so the true rate is probably higher, and may lie outside the range. A reaction may come first.", "150 °C": {"r²SCAN+rVV10": -6, "range_over_the_functionals": [-6, 4]}, "300 °C": {"r²SCAN+rVV10": 0, "range_over_the_functionals": [0, 7]}}, "in_r²SCAN+rVV10": {"geometry": {"about": "A bond here is a distance within 0.4 Å of the sum of two covalent radii, or 0.3 Å with H.", "binding": "Its N is bonded to 1 Si of the surface.", "bonds_to_the_surface": {"adsorbate N (which had bonds to 2 C and 1 H) to surface Si": {"ang": [1.96], "bond_index_ICOBI": [0.55]}}, "height_of_its_lowest_N_over_the_outermost_Ni_and_Si_ang": 1.84, "its_most_changed_bonds_free_and_adsorbed_ang": {"C–N": [[1.455, 1.501], [1.455, 1.496]], "C–H": [[1.105, 1.091], [1.105, 1.093], [1.093, 1.098], [1.095, 1.092]], "N–H": [[1.016, 1.03]]}, "angles_free_and_adsorbed_deg": {"at its bonded N": [[109.0, 109.0, 113.2], [106.6, 107.2, 114.0]]}, "largest_move_in_the_slab_but_for_H_ang": {"Si": 0.06}, "shortest_distance_to_its_periodic_images_ang": 5.29}, "parts_of_the_energy_eV": {"straining_the_slab": 0.04, "straining_the_adsorbate": 0.18, "between_its_periodic_images_without_the_slab": 0.0, "joining_the_two_in_those_shapes": -2.06}, "rVV10's_term_within_the_whole_eV": -0.47, "bader_charges_e": {"net_on_the_adsorbate's_atoms": -0.07, "at_its_closest_bonds_before_and_after": {"adsorbate N (which had bonds to 2 C and 1 H)": [-1.04, -1.28], "surface Si": [0.27, 0.72]}}, "dipole_of_the_free_adsorbate_debye": 0.85, "work_function_clean_and_covered_eV": [4.81, 3.6], "other_relaxed_structures": [{"binding": "Its N is bonded to 1 Si of the surface.", "closest_bonds": ["adsorbate N (which had bonds to 2 C and 1 H) to surface Si, 1.95 Å"], "energy_from_the_same_zero_eV": -1.81}, {"binding": "Its N is bonded to 1 Si of the surface. Within the slab 4 Ni–Si bonds opened and 4 Ni–Si bonds formed.", "closest_bonds": ["adsorbate N (which had bonds to 2 C and 1 H) to surface Si, 1.95 Å"], "energy_from_the_same_zero_eV": -1.78}, {"binding": "Its N is bonded to 1 Ni of the surface.", "closest_bonds": ["adsorbate N (which had bonds to 2 C and 1 H) to surface Ni, 2.08 Å"], "energy_from_the_same_zero_eV": -1.33}], "structure": {"about": "In Å, from the slab's nearest atom, with z along the outward normal.", "cell_ang": [[10.179, 0.0, 0.0], [0.0, 11.095, 0.0], [0.0, 0.0, 28.0]], "adsorbate": ["C -1.24 0.70 3.14", "C -0.91 -0.70 2.66", "N 0.30 -0.76 1.78", "C 1.55 -0.24 2.42", "C 1.90 -0.95 3.71", "H -0.47 1.11 3.80", "H -1.37 1.39 2.30", "H -2.18 0.66 3.70", "H -0.74 -1.38 3.50", "H -1.73 -1.10 2.07", "H 0.47 -1.75 1.56", "H 1.43 0.84 2.55", "H 2.35 -0.38 1.69", "H 2.88 -0.61 4.05", "H 1.19 -0.74 4.51", "H 1.95 -2.03 3.56"], "nearest_atoms_of_the_slab": ["Si 0.00 0.00 0.00", "Ni -1.69 1.47 -0.08", "Ni 3.42 1.44 -0.06", "Si -2.53 -2.72 -0.01", "Si 2.58 -2.74 -0.01", "Ni 0.87 -4.14 -0.06", "Ni 0.98 -1.66 -1.46", "Ni 0.89 2.19 -0.18", "Si 5.12 0.01 0.00", "Si 1.91 0.54 -1.46", "Ni 3.53 -1.07 -1.42", "Ni -1.56 -1.06 -1.38", "Si -2.39 3.70 -0.06", "Si -0.63 -3.28 -1.49", "Ni -4.17 2.19 -0.13"]}}, "as_the_other_functionals_relaxed_it": {"rev-vdW-DF2": {"lattice_longer_by_percent": 0.9, "binding": "Its N is bonded to 1 Si of the surface. Within the slab 2 Ni–Si bonds formed.", "bond_from_its_N_to_Si_ang": 1.98, "clean_slab's_largest_move_from_r²SCAN+rVV10's_scaled_one_ang": 0.5}, "vdW-DF2": {"lattice_longer_by_percent": 4.0, "bond_from_its_N_to_Si_ang": 2.08, "clean_slab's_largest_move_from_r²SCAN+rVV10's_scaled_one_ang": 0.5}}, "orbital_levels_from_the_vacuum_eV": {"about": "An empty level within 1.2 eV of the vacuum is left out.", "r²SCAN+rVV10": {"free_adsorbate": {"highest_filled": -5.28}}}, "notes_on_the_results": {"doubts": ["In rev-vdW-DF2 an atom of the slab far from the adsorbate moved by 0.4 Å, so that value may depend on the size of the cell, and compare two forms of the slab."]}, "runs_below": "They are those on the slab with its adsorbate, and any that ran out of memory. The references' had like inputs, and are left out with their warnings. The first steps were stopped after six on purpose, which the DFT code can call a failure.", "run_times": ["relaxations with a learned potential, and not DFT (96 atoms): 54 s on one shared H100.", "search for poses with the learned potential PET-MAD-S 1.6.0 and D3 (96 atoms): 1,204 s on 16 vCPUs (AMD EPYC).", "r²SCAN+rVV10 first steps from several poses in the DFT code, 3 runs (96 atoms): 431 to 1,438 s each on 8 vCPUs (AMD EPYC, Intel Xeon).", "r²SCAN+rVV10 relaxation, 4 runs (96 atoms): 81 to 1,911 s each on 8 vCPUs (AMD EPYC, Intel Xeon).", "run in the DFT code that needed more memory: 940 s on 8 vCPUs (Intel Xeon).", "r²SCAN+rVV10 single point (96 atoms): 981 s on 16 vCPUs (Intel Xeon).", "r²SCAN+rVV10 single point, 4 runs (96 atoms): 379 to 1,163 s each on 8 vCPUs (AMD EPYC, Intel Xeon).", "rev-vdW-DF2 relaxation (96 atoms): 835 s on 8 vCPUs (Intel Xeon).", "rev-vdW-DF2 single point (96 atoms): 253 s on 8 vCPUs (Intel Xeon).", "vdW-DF2 relaxation (96 atoms): 844 s on 8 vCPUs (AMD EPYC).", "vdW-DF2 single point (96 atoms): 111 s on 8 vCPUs (AMD EPYC)."]}